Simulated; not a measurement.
{"formula": "AgCrO3F", "space_group": "C2/m", "property": "effective masses", "method": {"name": "r²SCAN without spin–orbit coupling or phonons, as the bare bands' conductivity masses, averaged over each edge's carriers at 300 K", "program": "The DFT code and BoltzTraP2 26.3.1"}, "notes": ["The layers lie in the ab plane.", "A carrier's mass is the harmonic mean over directions.", "The distance to the next band is the least at one k-point, among the states within 0.1 eV of the edge.", "Coordinates of k are in the reciprocal axes of the conventional cell.", "The remaining notes are on the crystal's structure and ground state.", "The gap in r²SCAN is typically 20 to 30% too narrow, by our tests."], "caution": "Some of these results are doubtful; see the notes after them.", "structure": {"cell": {"a": 9.501, "b": 7.634, "c": 4.923, "beta": 98.61}, "sites": [["Ag", "4g", 0, 0.2331, 0], ["Cr", "4i", 0.2873, 0, 0.39], ["O", "4i", 0.1197, 0, 0.2633], ["O", "8j", 0.1378, 0.3269, 0.7064], ["F", "4i", 0.3155, 0, 0.7504]], "relaxed_in": "r²SCAN", "starting_structure": "a calculated one from the Open Quantum Materials Database"}, "values": {"electron_mass_mₑ": 4.9, "electron_masses_by_direction_mₑ": {"at 4° from c": 2.7, "along b": 6.9, "at 4° from the normal to the bc plane": 10}, "electron_mass_within_layers_mₑ": 7.8, "electron_density_of_states_mass_mₑ": 5.3, "effective_density_of_conduction_states_at_300_K_per_cm3": 3.1e+20, "conduction_bottom_at": "zone-boundary point k = (0, 0, 0.5)", "distance_to_the_next_conduction_band_eV": 0.01, "hole_mass_mₑ": 3.8, "hole_masses_by_direction_mₑ": {"along b": 1.9, "along a": 4.3, "normal to the ab plane": 25}, "hole_mass_within_layers_mₑ": 2.7, "hole_density_of_states_mass_mₑ": 6.7, "effective_density_of_valence_states_at_300_K_per_cm3": 4.3e+20, "valence_top_at": "near k = (0.83, 0, 0.18)", "distance_to_the_next_valence_band_eV": 0.34}, "ground_state": {"method": "r²SCAN", "program": "dft", "energy_above_hull_meV_per_atom": 18, "magnetic_order": "none"}, "notes_on_the_results": {"notes": ["The remaining notes are on the crystal's structure and ground state.", "The crystal's relaxation moved far from the starting structure."], "on_the_method": {"known_error": "We have no test on bands as narrow as its electrons' and holes', whose masses depend strongly on the functional, and whose real carriers often hop as small polarons."}}, "run_times": {"this_property": ["r²SCAN single point with band energies, 4 runs (12 atoms, 54 k-points): from 7 s (bands at 95 k-points) to 17 s (bands at 300 k-points) on 16 vCPUs (AMD EPYC), summing to 51 s.", "r²SCAN single point with band energies, 2 runs (12 atoms, 54 k-points): 8 s (bands at 1 k-point) and 9 s (bands at 18 k-points) on 4 vCPUs (AMD EPYC).", "BoltzTraP2, band interpolation and Boltzmann transport (12 atoms, 7 bands, 373 irreducible k-points): 10 s on 4 vCPUs (AMD EPYC).", "Together these used 15 vCPU-minutes."]}}